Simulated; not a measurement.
{"formula": "V2MoSi6", "space_group": "C222", "property": "relaxed structure and formation energy", "method": {"name": "r²SCAN", "program": "dft", "known_error": "On magnetic metals in our tests, it missed measured formation enthalpies by 0.08 eV per atom and volumes by 2% on average. Its competing phases and elements may have used any of our builds. Put on one zero, their energies agreed within 0.13 meV per atom in nine of ten, but about one magnetic run in fifty ended in another state."}, "notes": ["A learned potential took the relaxation's first steps, and DFT finished it. No distortion of lower symmetry was looked for, except any that an order of spins or orbitals brings, so the crystal may be unstable against one.", "The hull is built from a list of measured and predicted phases of these elements, in the same method. Most of those were relaxed by a learned potential and then loosely by DFT, which in a few left the potential's cell as it was.", "In our tests the cohesive energies of 22 transition metals missed by 0.4 eV per atom on average, and a compound carries its elements' errors in proportion.", "The states at the Fermi level are averaged over about 0.1 eV.", "A label such as Si1 counts that element's sites, in the structure's order.", "The formation energy is relative to bcc V, bcc Mo and diamond Si.", "Our list of phases has no other structure of this formula, so none was compared."], "caution": "Some of these results are doubtful; see the notes after them.", "structure": {"cell": {"a": 4.573, "b": 7.904, "c": 6.371}, "sites": [["V", "4k", 0.25, 0.25, 0.6668], ["Mo", "2a", 0, 0, 0], ["Si", "4g", 0, 0.336, 0], ["Si", "8l", 0.24, 0.4176, 0.3375]], "relaxed_in": "r²SCAN", "before_relaxation": {"source": "a calculated one, made by putting other elements into a structure from the Materials Project or the Crystallography Open Database and relaxing it with the learned potential PET-OMat", "space_group": "C222", "cell": {"a": 4.602, "b": 7.969, "c": 6.402}, "sites": [["V", "4k", 0.25, 0.25, 0.6664], ["Mo", "2a", 0, 0, 0], ["Si", "4g", 0, 0.3349, 0], ["Si", "8l", 0.241, 0.4171, 0.3368]]}}, "values": {"formation_energy_eV_per_atom": -0.455, "energy_above_hull_meV_per_atom": 12, "cohesive_energy_eV_per_atom": 5.23, "band_gap_eV": 0.0, "states_at_fermi_level_per_eV_per_atom": 0.39, "unenhanced_sommerfeld_coefficient_mJ_per_K2_per_mol_of_atoms": 0.91, "density_g_per_cm3": 5.28, "volume_Å3_per_atom": 12.79, "magnetic_order": "antiferromagnetic", "kind_of_order_is_decided_in_this_method": false, "net_moment_μB_per_formula_unit": 0.0, "dimensions_of_bonding": 3, "is_polar": false, "nearest_neighbours_Å": {"Si–Si": 2.45, "V–Si": 2.48, "Mo–Si": 2.54}, "neighbours": {"V": "10 Si at 2.48 to 2.68 Å, 2 Mo at 3.12 Å and 2 V at 3.12 Å", "Mo": "10 Si (4 at 2.54, 4 at 2.63 and 2 at 2.66 Å) and 4 V at 3.12 Å", "Si1": "5 Si (2 at 2.50, 1 at 2.59 and 2 at 2.66 Å), 2 V at 2.51 Å and 3 Mo (2 at 2.63 and 1 at 2.66 Å)", "Si2": "5 Si at 2.45 to 2.71 Å, 4 V at 2.48 to 2.68 Å and 1 Mo at 2.54 Å"}, "lowest_mixture_of_other_formulas": [{"formula": "VSi2", "space_group": "P6_222", "share_of_atoms": 0.667, "formation_energy_eV_per_atom": -0.464, "structure_is_from": "the Materials Project"}, {"formula": "MoSi2", "space_group": "I4/mmm", "share_of_atoms": 0.333, "formation_energy_eV_per_atom": -0.471, "structure_is_from": "the Materials Project"}], "energy_above_that_mixture_meV_per_atom": 12}, "notes_on_the_results": {"notes": ["The relaxed crystal is itself among the listed phases, one from Alexandria.", "The magnetic order is undecided, since the lowest states are too close to rank with confidence. Only some starts reach its moments, and DFT often gives such a metal moments that the real one lacks, so this one's may not be real."]}, "run_times": {"relaxation_and_ground_state": ["The learned potential PET-OMat, first guess at the structure, which DFT may not use (9 atoms): 9 s on 4 vCPUs (Intel Xeon).", "r²SCAN single point, 7 runs (9 atoms): from 9 s (288 k-points, light settings) to 22 s (288 k-points, spin-polarised, light settings) on 4 vCPUs (AMD EPYC), summing to 2.0 min.", "r²SCAN single point, 10 runs (spin-polarised): from 12 s to 42 s (both of those: 18 atoms, 144 k-points, light settings) on 16 vCPUs (AMD EPYC), summing to 3.7 min.", "r²SCAN relaxation (9 atoms, 320 k-points, 6 steps): 9 s on 16 vCPUs (AMD EPYC).", "r²SCAN single point with band energies (18 atoms, 384 k-points, bands at 198 k-points, spin-polarised): 45 s on 16 vCPUs (AMD EPYC).", "Together these used 83 vCPU-minutes."]}}